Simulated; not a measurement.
{"material": "amorphous Si₆₈B₃₂ oxide", "nominal_atomic_percent": {"B": 11.27, "O": 64.79, "Si": 23.94}, "how_its_cells_were_made": "The learned potential PET-MAD-S 1.6 cooled 6 melts of about 100 atoms (starting temperature 4200 to 4500 K) at 120 K/ps, with its pressure corrected to DFT's, to 45% of their starting temperature, and then to 300 K in a few ps. VASP, in r²SCAN+rVV10 without spin, then relaxed each glass's atoms and volume at 0 K. Springs kept the hot anions from pairing. So fast a quench leaves more disorder than a real glass has, and the composition may really crystallise or unmix.", "cell": "Number 4 of 6. One cell's values scatter about the glass's.", "atoms_in_the_cell": {"B": 12, "O": 66, "Si": 24}, "structure": {"method": "A learned potential's quench, last relaxed in r²SCAN+rVV10 by our DFT code.", "cubic_cell_side_angstrom": 11.221, "positions_angstrom": {"B": [[6.46, 4.08, 5.7], [9.84, 4.22, 7.35], [10.88, 10.93, 9.91], [0.96, 1.72, 9.77], [3.97, 4.08, 1.72], [10.65, 10.57, 3.12], [6.08, 5.28, 8.86], [9.36, 4.45, 2.5], [9.32, 9.16, 10.42], [6.94, 3.14, 7.77], [9.0, 2.69, 9.07], [0.61, 5.16, 3.18]], "O": [[4.32, 1.49, 4.63], [5.37, 3.9, 4.93], [9.31, 2.41, 10.38], [9.96, 3.19, 8.23], [4.79, 0.87, 10.29], [8.87, 9.02, 9.15], [10.82, 7.5, 1.17], [8.02, 10.88, 7.51], [9.93, 9.73, 2.33], [6.98, 5.33, 5.78], [8.3, 7.44, 6.38], [10.01, 9.34, 6.75], [6.67, 6.34, 8.2], [3.78, 8.41, 7.09], [1.0, 1.76, 8.42], [2.05, 0.77, 3.63], [1.72, 8.4, 5.55], [5.56, 5.46, 10.1], [6.11, 6.66, 3.24], [5.42, 0.35, 1.55], [1.37, 2.75, 10.54], [8.67, 8.61, 0.24], [5.87, 9.43, 8.2], [10.35, 11.12, 8.67], [6.22, 10.39, 5.7], [7.73, 2.46, 8.64], [7.17, 3.69, 0.02], [10.75, 0.67, 2.79], [8.38, 9.37, 4.67], [8.15, 4.95, 2.94], [2.99, 4.01, 0.78], [5.65, 0.75, 7.76], [10.49, 4.9, 3.08], [3.52, 2.08, 8.25], [3.03, 1.39, 0.93], [10.46, 9.89, 10.7], [0.09, 10.13, 4.25], [7.15, 6.18, 0.85], [4.07, 8.32, 9.93], [6.19, 2.41, 2.97], [1.04, 2.65, 2.03], [10.62, 4.36, 6.25], [2.27, 0.91, 6.27], [3.56, 10.58, 8.57], [0.57, 0.57, 10.43], [3.53, 10.13, 0.46], [0.27, 2.48, 4.58], [4.5, 7.97, 1.58], [2.17, 7.78, 0.52], [10.5, 7.73, 4.78], [4.05, 7.81, 4.38], [7.03, 3.03, 6.41], [6.03, 4.04, 8.28], [1.23, 4.89, 4.37], [7.83, 1.41, 1.15], [5.15, 4.69, 1.42], [8.55, 7.53, 2.59], [8.89, 5.16, 7.64], [1.86, 3.45, 6.53], [1.3, 8.24, 2.99], [1.3, 5.79, 2.18], [3.51, 10.23, 5.04], [3.78, 3.46, 2.93], [9.4, 3.51, 1.51], [5.99, 9.24, 3.36], [7.34, 0.16, 3.42]], "Si": [[3.03, 0.54, 4.89], [7.47, 6.33, 2.44], [2.07, 2.68, 0.78], [4.2, 0.37, 0.5], [4.36, 0.78, 8.73], [6.45, 10.65, 7.28], [1.12, 7.32, 1.67], [6.23, 4.99, 0.27], [2.16, 2.09, 7.36], [3.31, 8.7, 5.54], [9.29, 8.44, 5.61], [9.32, 10.08, 7.99], [0.69, 3.79, 5.45], [9.52, 8.36, 1.61], [0.61, 8.59, 4.41], [0.73, 1.65, 3.27], [4.29, 9.11, 8.49], [8.41, 2.76, 0.47], [6.98, 10.08, 4.31], [7.73, 6.09, 6.99], [5.1, 7.92, 3.12], [6.7, 1.06, 2.25], [3.61, 8.52, 0.3], [4.91, 2.79, 3.88]]}}, "density": {"method": "The volume that VASP's r²SCAN+rVV10 gave after the learned potential's quench.", "known_error": "It was 4% from the measured density (root mean square) in 45 oxide glasses and dense films.", "g_per_cm3": 2.19}, "thermal_conductivity": {"method": "Calculated by the harmonic theory of Allen and Feldman, in r²SCAN+rVV10 without spin, by our plane-wave PAW DFT code. That relaxed the cell's atoms again at its volume, to 0.003 eV/Å, and found its force constants by perturbation theory, at 500 eV and Γ. They were interpolated to 4×4×4 wavevectors, with the long-ranged forces of the Born charges. A mode's diffusivity sums its couplings to the others by the heat flux, and we gave that sum's delta function a Gaussian's standard deviation of 1.7 meV, which is four spacings of the lower half of the modes. The modes have Bose–Einstein statistics, and the structure is frozen at every temperature. Anharmonicity, the long free paths of sound waves, any electrons' heat and a film's interfaces are left out.", "known_error": "It usually reads low, and it failed its check on films. For about 55 bulk oxide glasses at room temperature, it gave a median 0.8 of the measured value, and 0.65 to 1.1 for eight in ten. About a quarter of those were measured as diffusivities, which we multiplied by our own heat capacities. For 19 oxide and nitride films the median was 0.8 too, but that range was 0.5 to 1.6, and it predicted the changes between one laboratory's films no better than assuming none. In–Zn and In–Ga–Zn oxides read 0.45 to 0.75, and no oxide of Hf or Zr could be checked. Other temperatures are nearly unchecked, and the cold values can be much lower still, as Si₃N₄'s was at 100 K.", "at_300_k_w_per_m_k": 0.75, "along_x_y_and_z_at_300_k_w_per_m_k": [0.703, 0.592, 0.954], "by_temperature_w_per_m_k": {"100 K": 0.363, "150 K": 0.507, "200 K": 0.611, "250 K": 0.689, "300 K": 0.75, "400 K": 0.836, "500 K": 0.893, "600 K": 0.932}}, "dielectric_response": {"method": "Perturbation theory in r²SCAN+rVV10 by our DFT code, on a shifted 2×2×2 mesh, with the ions' part from the harmonic modes at Γ. One soft mode can dominate that part in a cell.", "known_error": "These weren't themselves checked against measurements. In 356 oxide cells both constants were a median 2% above those of a method in VASP, whose static constant erred by about 25% against measured oxides. That one was 1.6 to 1.8 times too high for five of nine films with much La or Zr, and only 0.4 to 0.6 of the four highest measured constants, those of Nb₂O₅, SrTa₂O₆, LaLuO₃ and a bismuth borate.", "electronic_dielectric_constant": 2.17, "static_dielectric_constant": 3.71, "mean_born_charges_e": {"B": 2.19, "O": -1.57, "Si": 3.23}}, "run_times": ["r²SCAN+rVV10 relaxation, perturbation theory with a field and Allen–Feldman sums in our DFT code (102 atoms): 362 s on 16 vCPUs (AMD EPYC)."]}